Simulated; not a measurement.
{"formula": "Sr2CoPdO6", "space_group": "P-1", "property": "magnetic ground state among collinear orders", "method": {"name": "r²SCAN+U (U = 2.3 eV on Co)", "program": "dft", "known_error": "On oxides and halides with a U in our tests, it told rightly whether a magnet has a net moment or is an antiferromagnet in 158 of 184, missed measured ordered moments by 0.3 μB on average, and gave an order to 10 of 11 that really have none. Its competing phases and elements may have used any of our builds. Put on one zero, their energies agreed within 0.13 meV per atom in nine of ten, but about one magnetic run in fifty ended in another state."}, "notes": ["The moments are spins alone, and a site's is that within a sphere whose radius is about 0.4 of its atom's shortest bond.", "A label such as Co1 counts that element's sites, in the structure's order.", "In our tests on oxides, the gap in r²SCAN with a U missed measured ones by 0.5 eV on average, and was about as often too wide as too narrow.", "With a U, an order of the d orbitals can distort a crystal far more than it really does."], "caution": "Some of these results are doubtful; see the notes after them.", "values": {"magnetic_order": "antiferromagnetic", "kind_of_order_is_decided_in_this_method": true, "net_moment_μB_per_formula_unit": 0.0, "site_moments_μB": {"Co1": [2.65, -2.65], "Co2": [0.94, -0.94], "Pd": [0.04, -0.04], "O1": [0.06, -0.06], "O3": [0.07, -0.07], "O2": [0.05, -0.05]}, "list_of_orders_from_another_structure_or_filling": [{"order": "the ground state's order (spins opposed in all of the Co–Co pairs at 5.45 Å, all at 5.48 Å and half at 5.58 Å)", "energy_meV_per_magnetic_atom": -34}, {"order": "spins opposed in none of the Co–Co pairs at 5.45 Å, all at 5.48 Å and all at 5.58 Å", "energy_meV_per_magnetic_atom": -17.1}, {"order": "spins opposed in none of the Co–Co pairs at 5.45 Å, none at 5.48 Å and all at 5.58 Å", "energy_meV_per_magnetic_atom": -9.3}, {"order": "spins opposed in all of the Co–Co pairs at 5.45 Å, none at 5.48 Å and half at 5.58 Å", "energy_meV_per_magnetic_atom": -4.7}, {"order": "parallel spins", "energy_meV_per_magnetic_atom": 0}]}, "structure": {"cell": {"a": 5.487, "b": 5.543, "c": 9.724, "alpha": 77.01, "beta": 74.43, "gamma": 60.74}, "sites": [["Sr", "2i", 0.1356, 0.1163, 0.6204], ["Sr", "2i", 0.2642, 0.3095, 0.1443], ["Co", "1a", 0, 0, 0], ["Co", "1h", 0.5, 0.5, 0.5], ["Pd", "2i", 0.429, 0.3733, 0.7729], ["O", "2i", 0.1554, 0.5835, 0.6394], ["O", "2i", 0.2156, 0.6227, 0.923], ["O", "2i", 0.2211, 0.8669, 0.1413], ["O", "2i", 0.268, 0.1105, 0.8598], ["O", "2i", 0.367, 0.8511, 0.3999], ["O", "2i", 0.3883, 0.4021, 0.3629]], "relaxed_in": "r²SCAN+U (U = 2.3 eV on Co)", "starting_structure": "a calculated one from the Alexandria database"}, "ground_state": {"method": "r²SCAN+U", "program": "dft", "energy_above_hull_meV_per_atom": 25}, "notes_on_the_results": {"notes": ["By their coarse meshes of k-points, the list's energies can be several meV off.", "The crystal's relaxation began in space group R-3m with 20 atoms in the primitive cell, and didn't keep that symmetry.", "Spins are opposed in all of the Co1–Co1 pairs at 5.49 Å and in all of the Co2–Co2 pairs at 5.49 Å. The spins form alternating (1 −1 0) layers, 2.8 Å apart.", "This is the lowest state found from 17 collinear starts. The list's distances and energies, per Co, are from rougher runs with fewer k-points, on the structure to which parallel spins first relaxed. With the two compared states relaxed and with the full k-points, this state lies 6.3 meV per Co below parallel spins. The list leaves out further states, from −1.6 up.", "Parallel spins gain 65 meV per Co by a distortion that changes the crystal's symmetry, to which an opposed order led, and the comparison allows for that.", "The list is from before parallel spins gained 65 meV per Co, so its differences hold much of that gain, and aren't couplings of the spins.", "The electrons with a U may settle in several states, and this is the lowest that a search found in this cell. The orbitals with a U have less symmetry than the starting structure, and the atoms were free to follow. A run that starts from free atoms' orbitals, with high parallel spins, ends instead in another insulating state. That lies 8 meV per atom above the lowest state that a search of the orbitals finds, with both on a starting guess that a learned potential had relaxed and DFT hadn't."]}}